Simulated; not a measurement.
{"formula": "Na2CdMoF8", "space_group": "C2/m", "property": "relaxed structure and formation energy", "method": {"name": "r²SCAN+U (U = 2.7 eV on Mo)", "program": "dft", "known_error": "On oxides and halides with a U in our tests, it missed measured formation enthalpies by 0.03 eV per atom and volumes by 1% on average. Its competing phases and elements may have used any of our builds. Put on one zero, their energies agreed within 0.13 meV per atom in nine of ten, but about one magnetic run in fifty ended in another state."}, "notes": ["The hull is built from a list of measured and predicted phases of these elements, in the same method. Most of those were relaxed by a learned potential and then loosely by DFT, which in a few left the potential's cell as it was.", "The energies of the metals with a U, and of O₂, F₂ and Cl₂, each have a shift that is fitted to measured formation enthalpies.", "In our tests on fluorides of Cr and Co, the method favoured the metal's higher valence by about 0.2 eV per metal atom, which bears on the energy above the hull.", "A label such as F1 counts that element's sites, in the structure's order.", "The formation energy is relative to bcc Na, hcp Cd, Mo's fitted energy and F₂'s fitted energy.", "Our list of phases has no other structure of this formula, so none was compared.", "The gap in r²SCAN+U may be too narrow, but a U on Mo or W can also open a gap in a crystal that is really a metal.", "r²SCAN+U can choose the wrong magnetic order, or give one to a crystal that really has none."], "caution": "Some of these results are doubtful; see the notes after them.", "values": {"formation_energy_eV_per_atom": -2.774, "energy_above_hull_meV_per_atom": 55, "band_gap_eV": 2.05, "gap_is_direct": false, "least_direct_gap_eV": 2.12, "density_g_per_cm3": 3.88, "volume_Å3_per_atom": 14.49, "magnetic_order": "ferromagnetic", "kind_of_order_is_decided_in_this_method": false, "net_moment_μB_per_formula_unit": 2.0, "dimensions_of_bonding": 3, "is_polar": false, "nearest_neighbours_Å": {"Mo–F": 1.94, "Cd–F": 2.06, "Na–F": 2.22}, "neighbours": {"Na": "6 F at 2.22 to 2.36 Å [NaF₆ octahedron, angles 79 to 100°]", "Cd": "6 F (2 at 2.06, 2 at 2.35 and 2 at 2.44 Å, the nearest two 180° apart)", "Mo": "6 F (2 at 1.94, 2 at 1.95 and 2 at 2.02 Å) [MoF₆ octahedron, angles 83 to 97°]", "F1": "1 Cd at 2.06 Å and 2 Na at 2.22 Å", "F2": "1 Mo at 1.94 Å and 2 Na at 2.36 Å", "F3 and F4": "1 Mo at 1.95 to 2.02 Å, 1 Na at 2.26 to 2.30 Å and 1 Cd at 2.35 to 2.44 Å"}, "shortest_distances_of_other_pairs_Å": {"Na–Na": 3.41, "Cd–Mo": 3.49, "Na–Cd": 3.87, "Na–Mo": 3.91}, "lowest_mixture_of_other_formulas": [{"formula": "Na2MoF6", "space_group": "P2_1/c", "share_of_atoms": 0.75, "formation_energy_eV_per_atom": -2.936, "structure_is_by_analogy": true}, {"formula": "CdF2", "space_group": "Fm-3m", "share_of_atoms": 0.25, "formation_energy_eV_per_atom": -2.509, "structure_is_from": "the Materials Project"}], "energy_above_that_mixture_meV_per_atom": 55}, "structure": {"cell": {"a": 7.155, "b": 6.957, "c": 6.988, "beta": 90.91}, "sites": [["Na", "4i", 0.4963, 0, 0.244], ["Cd", "2a", 0, 0, 0], ["Mo", "2c", 0, 0, 0.5], ["F", "4g", 0, 0.2966, 0], ["F", "4h", 0, 0.2787, 0.5], ["F", "4i", 0.1828, 0, 0.2827], ["F", "4i", 0.1846, 0, 0.7086]], "relaxed_in": "r²SCAN+U (U = 2.7 eV on Mo)", "before_relaxation": {"source": "a calculated one from the Alexandria database", "space_group": "P-1", "cell": {"a": 5.024, "b": 5.175, "c": 7.128, "alpha": 89.36, "beta": 89.44, "gamma": 87.99}, "sites": [["Na", "2i", 0.4955, 0.4951, 0.7567], ["Cd", "1a", 0, 0, 0], ["Mo", "1b", 0, 0, 0.5], ["F", "2i", 0.1828, 0.1803, 0.7168], ["F", "2i", 0.1877, 0.1823, 0.2928], ["F", "2i", 0.2804, 0.7224, 0.5001], ["F", "2i", 0.2974, 0.7064, 0.9994]]}}, "notes_on_the_results": {"notes": ["DFT reaches this structure both by itself and after a learned potential has taken the relaxation's first steps. No distortion of lower symmetry was looked for, except any that an order of spins or orbitals brings, so the crystal may be unstable against one.", "The lowest orders that were compared lie within 1 meV per magnetic atom of each other, so in this method the crystal would order only below about 10 K, if at all, unless other pairs of spins couple more strongly.", "The crystal's relaxation began in space group P-1 with 12 atoms in the primitive cell, and ended within 0.03 Å of the higher symmetry of space group C2/m.", "Through its 6 F, Na shares edges with 2 Na, and corners with 4 Cd and 4 Mo. Through its 6 F, Cd shares edges with 2 Mo, and corners with 8 Na. Through its 6 F, Mo shares edges with 2 Cd, and corners with 8 Na.", "The magnetic order is undecided, since the lowest states are too close to rank with confidence.", "Occupations of the d shells' natural orbitals, out of 1 for each spin, with U = 2.7 eV on Mo: Mo, majority 0.98, 0.97, 0.31, 0.27, 0.22 and minority 0.28, 0.26, 0.18, 0.14, 0.13.", "The electrons with a U may settle in several states, and this is the lowest that a search found in this cell.", "The band gap is indirect, from Γ to the zone-boundary point k = (1, 0, −0.5). Both edges of the gap belong to the majority spin. The least direct gap within one spin lies at Γ. Here k is in the reciprocal axes of the conventional cell."]}, "run_times": {"relaxation_and_ground_state": ["The learned potential PET-MAD, first guess at the structure, which DFT may not use (12 atoms): 15 s on 4 vCPUs (AMD EPYC).", "r²SCAN+U single point, 9 runs (12 atoms): from 9 s (60 k-points, light settings) to 25 s (60 k-points, spin-polarised) on 4 vCPUs (Intel Xeon), summing to 2.6 min.", "r²SCAN+U single point, 5 runs (24 atoms, spin-polarised, light settings): from 8 s to 16 s (both of those: 32 k-points) on 16 vCPUs (Intel Xeon), summing to 64 s.", "r²SCAN+U search for the lowest filling of the orbitals, 3 runs (12 atoms, 18 k-points, spin-polarised, light settings): 14 s to 1.8 min each on 4 vCPUs (Intel Xeon), summing to 3.2 min.", "r²SCAN+U relaxation, 7 runs: from 15 s (12 atoms, 36 k-points, spin-polarised, 7 steps) to 2.9 min (24 atoms, 32 k-points, spin-polarised, 10 steps) on 16 vCPUs (Intel Xeon), summing to 5.9 min.", "r²SCAN+U single point with band energies, 2 runs (12 atoms, 240 k-points, spin-polarised): 20 s (bands at 45 k-points) and 30 s (bands at 149 k-points) on 16 vCPUs (Intel Xeon).", "Together these used 2.5 vCPU-hours."]}}